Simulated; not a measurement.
{"formula": "V(C4O4)F·2H2O", "space_group": "P2_1/c", "property": "effective masses", "method": {"name": "r²SCAN+U+rVV10 without spin–orbit coupling or phonons, as the bare bands' conductivity masses, averaged over each edge's carriers at 300 K", "program": "The DFT code and BoltzTraP2 26.3.1"}, "notes": ["A carrier's mass is the harmonic mean over directions.", "The distance to the next band is the least at one k-point, among the states within 0.1 eV of the edge.", "The moments are held in their order, which a real crystal may have lost at 300 K. Another order, even of nearly the same energy, can halve or double a heavy mass.", "Values are capped at 50 mₑ. A heavier mass is only rough, and the interpolation's noise can make it far too light.", "These masses can depend strongly on the U, and with the same U two codes differed by a quarter in one of our tests. Real carriers in such a crystal may hop as small polarons, which are left out.", "The remaining notes are on the crystal's structure and ground state.", "In our tests on oxides, the gap in r²SCAN with a U missed measured ones by 0.5 eV on average, and was about as often too wide as too narrow.", "r²SCAN+U+rVV10 can choose the wrong magnetic order, or give one to a crystal that really has none."], "caution": "Some of these results are doubtful; see the notes after them.", "structure": {"cell": {"a": 3.851, "b": 10.962, "c": 7.758, "beta": 103.7}, "sites": [["V", "2a", 0, 0, 0], ["H", "4e", 0.1341, 0.2326, 0.9864], ["H", "4e", 0.2139, 0.7016, 0.6849], ["C", "4e", 0.3269, 0.028, 0.3845], ["C", "4e", 0.4718, 0.0842, 0.5573], ["O", "4e", 0.0338, 0.6704, 0.5822], ["O", "4e", 0.1121, 0.067, 0.248], ["O", "4e", 0.434, 0.1862, 0.6223], ["F", "2b", 0.5, 0, 0]], "relaxed_in": "r²SCAN+U+rVV10 (U = 1 eV on V)", "starting_structure": "a measured one from the Crystallography Open Database"}, "values": {"electron_mass_mₑ": 35, "electron_masses_by_direction_mₑ": {"at 2° from a": 16, "at 2° from the normal to the ab plane": "over 50", "along b": "over 50"}, "electron_mass_within_layers_mₑ": 27, "electron_density_of_states_mass_mₑ": 14, "effective_density_of_conduction_states_at_300_K_per_cm3": 1.3e+21, "distance_to_the_next_conduction_band_of_its_spin_eV": 0.0, "hole_mass_mₑ": 3.7, "hole_masses_by_direction_mₑ": {"at 20° from [101]": 1.4, "at 18° from [10−1]": 8.8, "along b": "over 50"}, "hole_mass_within_layers_mₑ": 2.4, "hole_density_of_states_mass_mₑ": 7.1, "effective_density_of_valence_states_at_300_K_per_cm3": 4.7e+20, "distance_to_the_next_valence_band_of_its_spin_eV": 0.0}, "ground_state": {"method": "r²SCAN+U+rVV10", "program": "dft", "energy_above_hull_meV_per_atom": 180, "magnetic_order": "antiferromagnetic"}, "notes_on_the_results": {"notes": ["Electrons: 15.9 mₑ at 2° from a, 80 at 2° from the normal to the ab plane and 110 along b, with a harmonic mean of 35.5. Within the layers the mass runs from 15.9 mₑ at 2° from a to 80 at 2° from the normal to the ab plane, with a harmonic mean of 26.6, or 24.2 with the heavier counted as 50. Their density-of-states mass, with all bands and valleys, is 14.2 mₑ. At the edge's own wavevector, the next band of its spin lies 0.03 eV higher. Among the states within 0.1 eV of the edge, that vertical distance falls to zero.", "Holes: 1.42 mₑ at 20° from [101], 8.76 at 18° from [10−1] and 840 along b, with a harmonic mean of 3.65. Within the layers the mass runs from 1.42 mₑ at 20° from [101] to 8.75 at 18° from [10−1], with a harmonic mean of 2.44. Their density-of-states mass, with all bands and valleys, is 7.09 mₑ. At the edge's own wavevector, the next band of its spin lies 0.01 eV lower. Among the states within 0.1 eV of the edge, that vertical distance falls to zero.", "The gap of these bands, 1.59 eV, is well under HSE06's, 2.97, but HSE06 can overstate the gaps of such compounds, so either may be the nearer.", "The magnetic cell is twice as large as the crystal's primitive cell. That folds the bands, so the next band can be the same one, brought from another wavevector."], "on_the_method": {"known_error": "We have no test on magnets or on bands as narrow as its electrons' and holes', whose masses depend strongly on the functional and the U, and whose real carriers often hop as small polarons."}}, "run_times": {"this_property": ["r²SCAN+U+rVV10 single point with band energies, 5 runs (64 atoms, 64 k-points, spin-polarised): from 60 s (bands at 32 k-points) to 4.3 min (bands at 320 k-points) on 16 vCPUs (AMD EPYC), summing to 14 min.", "BoltzTraP2, band interpolation and Boltzmann transport (64 atoms, 16 bands, 256 irreducible k-points): 6 s on 4 vCPUs (Intel Xeon).", "Together these used 3.6 vCPU-hours."]}}